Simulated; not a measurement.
{"series": "CCHCHCCCH2CH2CO*, on the clean faces of conductors", "what_changes": "the face", "about": "These values are gathered from the members' own records, and the series may have further members that aren't given here. A pair of members is compared in the methods that have both. The methods disagree on it if two put it in opposite orders, each by more than any stated margin, and it's otherwise too close to tell if one is within that margin. Signs are counted likewise. A percentage is null where the mean size is within the margin. Agreement between methods doesn't show that they're right.", "quantities": [{"quantity": "the energy of 8 CH4(g) + H2O(g) → CCHCHCCCH2CH2CO* + 14 H2(g), in eV", "methods_and_checks": ["Plane-wave PAW DFT. rev-vdW-DF2 made the structures and vibrations, from starts that learned potentials proposed, and r²SCAN+rVV10, optB88-vdW and RPBE are single points on those structures. optB88-vdW is close kin to rev-vdW-DF2, so their agreement shows little, and RPBE has no dispersion, so it binds large fragments too weakly. A star marks what is adsorbed. Each fragment is alone in its cell on a clean face, where a film that grows is crowded and rough. Energies are electronic, with no zero-point energy unless they say so. Against 9 binding energies of H, O and small molecules on Ru, Rh and Ir, derived from measurements, the mean absolute error was 0.33 eV (29% of the mean size) in rev-vdW-DF2, 0.49 (43%) in r²SCAN+rVV10, 0.33 (29%) in optB88-vdW and 0.29 (25%) in RPBE. In rev-vdW-DF2, all of them were too strong. RPBE's error is mostly that of NH₃ and two alkanes, which it binds too weakly or not at all. In rev-vdW-DF2, 7 differences between them of over 0.2 eV (0.61 on average) were 25% off, and 100% had the right sign. So rev-vdW-DF2 missed our pass mark (0.2 eV and 25%, with differences under 50% off and 85% right in sign). Trends between faces are barely tested. No measured case had a halogen, a precursor or a large ligand, or was on Mo or a compound."], "members": [{"member": "Ir(211)", "rev-vdW-DF2": 6.65, "r²SCAN+rVV10": 7.39, "optB88-vdW": 6.72, "RPBE": 9.45}, {"member": "Ru(0001)", "rev-vdW-DF2": 6.88, "r²SCAN+rVV10": 7.74, "optB88-vdW": 7.1, "RPBE": 10.05}], "agreement": {"margin": 0.05, "all methods but RPBE": {"on_each_member's_sign": {"agree": 2, "disagree": 0}, "on_each_pair's_order": {"agree": 1, "disagree": 0}}, "all methods": {"on_each_member's_sign": {"agree": 2, "disagree": 0}, "on_each_pair's_order": {"agree": 1, "disagree": 0}}, "r²SCAN+rVV10 against rev-vdW-DF2": {"on_each_member's_sign": {"agree": 2, "disagree": 0}, "on_each_pair's_order": {"agree": 1, "disagree": 0}, "mean_difference": 0.8, "mean_absolute_difference_as_percent_of_the_mean_size": 11.8, "mean_absolute_difference_in_changes_between_members_as_percent_of_their_mean_size": 52.2}, "optB88-vdW against rev-vdW-DF2": {"on_each_member's_sign": {"agree": 2, "disagree": 0}, "on_each_pair's_order": {"agree": 1, "disagree": 0}, "mean_difference": 0.145, "mean_absolute_difference_as_percent_of_the_mean_size": 2.1, "mean_absolute_difference_in_changes_between_members_as_percent_of_their_mean_size": 65.2}, "RPBE against rev-vdW-DF2": {"on_each_member's_sign": {"agree": 2, "disagree": 0}, "on_each_pair's_order": {"agree": 1, "disagree": 0}, "mean_difference": 2.98, "mean_absolute_difference_as_percent_of_the_mean_size": 44.1, "mean_absolute_difference_in_changes_between_members_as_percent_of_their_mean_size": 160.9}}}]}